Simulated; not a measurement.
{"formula": "Hf3Ti3Sn", "space_group": "P6_3/m", "property": "magnetic ground state among collinear orders", "method": {"name": "r²SCAN", "program": "dft", "known_error": "On metals with no moment on V to Ni or in an f shell in our tests, it told rightly whether a magnet has a net moment or is an antiferromagnet in 4 of 7, gave moments to 7 of 18 that have no magnetic order, and made weak magnets' moments several times too large. Its competing phases and elements may have used any of our builds. Put on one zero, their energies agreed within 0.13 meV per atom in nine of ten, but about one magnetic run in fifty ended in another state."}, "notes": ["The moments are spins alone, and a site's is that within a sphere whose radius is about 0.4 of its atom's shortest bond.", "The values with spin–orbit coupling rest on a further run, with no atom moved and the spins started along c. All the others leave it out.", "The polarisation is averaged over about 0.1 eV."], "caution": "Some of these results are doubtful; see the notes after them.", "structure": {"cell": {"a": 8.237, "c": 4.755}, "sites": [["Hf", "6h", 0.0873, 0.2586, 0.25], ["Ti", "6h", 0.5074, 0.4127, 0.25], ["Sn", "2c", "1/3", "2/3", 0.25]], "relaxed_in": "r²SCAN", "starting_structure": "a calculated one from the Alexandria database"}, "values": {"magnetic_order": "ferrimagnetic", "kind_of_order_is_decided_in_this_method": false, "net_moment_μB_per_formula_unit": 0.22, "magnetisation_T": 0.018, "site_moments_μB": {"Hf": [0.03, -0.03, -0.08], "Ti": [0.41, 0.31, -0.45]}, "spin_polarisation_at_fermi_level_percent": 7, "with_spin_orbit": {"sizes_of_spin_moments_μB": {"Ti": {"from": 0.29, "to": 0.44}}, "net_spin_moment_μB_per_formula_unit": 0.2}, "without_it_on_the_same_k_points": {"sizes_of_spin_moments_μB": {"Ti": {"from": 0.28, "to": 0.43}}, "net_spin_moment_μB_per_formula_unit": 0.2}, "list_of_orders": [{"order": "the ground state's order (spins opposed in none of the Ti–Ti pairs at 2.82 Å and 2/3 at 2.98 Å)", "energy_meV_per_magnetic_atom": -1.9}, {"order": "spins opposed in none of the Ti–Ti pairs at 2.82 Å and 3/4 at 2.98 Å (0.3 μB on only 5/6 of the Ti)", "energy_meV_per_magnetic_atom": -1.5}, {"order": "no moments", "energy_meV_per_magnetic_atom": 0}]}, "ground_state": {"method": "r²SCAN", "program": "dft", "energy_above_hull_meV_per_atom": 75}, "notes_on_the_results": {"notes": ["By their coarse meshes of k-points, the list's energies can be several meV off.", "The magnetic order is undecided, since the lowest states are too close to rank with confidence. The values are for one of them. Spins are parallel out to 2.81 Å, and opposed in 2/3 of the Ti–Ti pairs at 3.00 Å. Only some starts reach its moments, and DFT often gives such a metal moments that the real one lacks, so this one's may not be real.", "This is the lowest state found from 13 collinear starts. The list's distances and energies, per Ti, are from rougher runs with fewer k-points, on the structure relaxed from parallel spins. With the two compared states relaxed and with the full k-points, this state lies 2.5 meV per Ti below the state without moments."]}}